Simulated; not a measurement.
{"formula": "TaNi2Se2S", "space_group": "P2_1/m", "property": "electric field gradients and quadrupole couplings", "method": {"name": "r²SCAN+rVV10", "program": "our DFT code", "known_error": "In our tests on 74 crystals, 83 quadrupole couplings of various elements lay typically 10% from the measured ones, and within 25% four times in five, though small ones can be far off."}, "notes": ["The gradients are for atoms at rest. Vzz is the tensor's principal value of largest size. A coupling is the size of eQVzz/h, for the isotope's tabulated quadrupole moment Q (Stone, IAEA, INDC(NDS)-0833, 2021). A site's number counts its element's sites in the structure's order.", "Spin–orbit coupling is left out, which can move the gradients at and beside Ta. In our tests it moved some heavy elements' by next to nothing, and Bi's in Bi₂Se₃ by over half."], "caution": "Some of these results are doubtful; see the notes after them.", "structure": {"cell": {"a": 6.834, "b": 3.541, "c": 9.487, "beta": 104.05}, "sites": [["Ni", "2e", 0.0614, 0.25, 0.4315], ["Ni", "2e", 0.5879, 0.25, 0.0856], ["Ta", "2e", 0.2176, 0.25, 0.7084], ["Se", "2e", 0.7119, 0.25, 0.4901], ["Se", "2e", 0.9572, 0.25, 0.1683], ["S", "2e", 0.5563, 0.25, 0.8417]], "relaxed_in": "r²SCAN+rVV10", "starting_structure": "a calculated one, made by putting other elements into a structure from the Materials Project or the Crystallography Open Database and relaxing it with the learned potential PET-OMat"}, "values": {"sites": {"Ni1": {"Vzz_1e21_V_per_m2": 2.91, "asymmetry": 0.01, "isotope": "61Ni", "quadrupole_coupling_size_MHz": 11.4, "highest_NQR_line_MHz": 5.7}, "Ni2": {"Vzz_1e21_V_per_m2": -4.54, "asymmetry": 0.79, "isotope": "61Ni", "quadrupole_coupling_size_MHz": 17.8, "highest_NQR_line_MHz": 9.77}, "Ta": {"Vzz_1e21_V_per_m2": -16.3, "asymmetry": 0.16, "isotope": "181Ta", "quadrupole_coupling_size_MHz": 1253, "highest_NQR_line_MHz": 268}, "Se1": {"Vzz_1e21_V_per_m2": -13.3, "asymmetry": 0.39}, "Se2": {"Vzz_1e21_V_per_m2": 11.2, "asymmetry": 0.21}, "S": {"Vzz_1e21_V_per_m2": -7.46, "asymmetry": 0.52, "Vzz_axis": "at 65° to its shortest bond (to Ni)", "isotope": "33S", "quadrupole_coupling_size_MHz": 12.5, "highest_NQR_line_MHz": 6.54}}}, "ground_state": {"method": "r²SCAN+rVV10", "program": "our DFT code", "energy_above_hull_meV_per_atom": 42, "magnetic_order": "none"}, "notes_on_the_results": {"notes": ["By Löwdin's projections, S's p orbital along the axis of Vzz holds 1.58 electrons, and the two across it 1.47 each on average. These counts move charge from anions to cations, so they compare only between sites with like neighbours, and to about 0.03 electron. In our tests an imbalance of under 0.2 electron followed the gradient poorly.", "The gradient at Ni1 and Ni2 is less sure than the known error says. In our repeats of gradients over 0.3 × 10²¹ V/m² that passed our other checks, our DFT code's and VASP's sizes differed by over a quarter at 17 of 48 sites of Ni and 12 of 44 of Ir, against 4% of all others.", "At Ni1, Ni2, Ta, Se1 and Se2, a coarser mesh of k-points may change the gradient by up to a quarter, or by 0.04 × 10²¹ V/m² where it is small."]}, "run_times": {"this_property": ["Our DFT code, r²SCAN+rVV10 single point with electric field gradients, 2 runs (12 atoms): 18 s (400 k-points) and 30 s (840 k-points) on 16 vCPUs (AMD EPYC).", "Our DFT code, r²SCAN+rVV10 single point (12 atoms, 400 k-points): 30 s on 16 vCPUs (AMD EPYC).", "Together these used 21 vCPU-minutes."]}}